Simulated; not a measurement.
{"subject": "A step of wet etching: the Si–O bond of Si(GeH₃)₃–OH, attacked in water by F⁻, with 3 further water molecules", "context": "The cluster is a free molecule that stands for one site of SiGe, with no lattice to hold it. The etchant is met in ammonium fluoride and buffered HF. Clusters and etchants are crossed systematically, so this needn't be a workable etch, and one step's rate isn't a film's etch rate.", "cluster_smiles": "[GeH3][Si:1]([GeH3])([GeH3])[OH:2]", "etchant_smiles": "[F-:3]", "numbered_atoms": "1 is the centre, 2 leaves it, and 3 or an atom like it attacks. Protons on N, O, S and halogens are free to move, so the names are of the starting forms.", "total_charge": -1, "method": {"search": "A learned potential (OrbMol-v2), with a correction for the solvent that we fitted to DFT, searched at random for the complexes, intermediates and saddles, with protons passing directly or by way of the other molecules. It kept only paths on which the named etchant breaks the named bond, though a water may bind the centre too, and which leave the cluster's other bonds whole. So an attack by another of the molecules, on another bond or on a capping group may be faster. Most of that search ran on a quicker network that we taught to copy the potential, which then refined the lowest. All structures are closed shells, so no path by way of radicals, or of the solid's own electrons and holes, was searched.", "structures_and_vibrations": "B3LYP-D4 in PySCF, in a C-PCM continuum of water with SMD's radii (but at least 2 Å for metals), then converged the lowest candidates, followed each saddle downhill to both its ends by relaxations in short steps, and gave the vibrations, by differences of its forces. Its basis is def2-SVP on H to F, and def2-TZVP on heavier atoms without the main groups' f functions, with diffuse functions on N, chalcogens and halogens. Every structure, vibration and energy here is from DFT or beyond. ", "energies": "Final energies are single points by PySCF, in the def2-TZVPD basis with density fitting, in SMD's continuum of water at 25 °C, with SMD18's radii for Br and I and at least 2 Å for each metal. Elements past Kr have def2's scalar-relativistic core potentials, and there is no other relativity, no spin–orbit coupling and no counterpoise correction. The second continuum is C-PCM, with 1.2 times the van der Waals radii (1.32 Å for H, and at least 2.4 Å for metals) and no surface tensions. The values in a vacuum are on the same structures. There most ions with two or more negative charges don't bind their last electrons, which only the basis holds in. CCSD(T) is a composite estimate of its basis limit in a vacuum, with ωB97M-V's solvation energy added: Hartree–Fock in quadruple zeta, MP2's correlation extrapolated from triple and quadruple zeta (both by PySCF), and Psi4's DLPNO-CCSD(T) less its local MP2 in triple zeta, with its normal cut-offs, but for a tight one on pairs and looser ones on triples. The bases are jun-cc-pV(n+d)Z for H, B to F and Al to Cl, cc-pwCVnZ for the d block, and aug-cc-pwCVnZ less its highest diffuse shell for the heavier p block, with core potentials from Cu on. The d block's outer cores and the heavier p block's d shells are correlated, and other cores are frozen. On 14 small reactions of ours, the local approximation was 0.014 eV (0.6% of their mean size) from canonical CCSD(T) on average, and at most 0.04 eV (3%), and bound every complex a little too weakly.", "charges_and_bond_orders": "Charges, Wiberg's bond orders (both in intrinsic atomic orbitals) and frontier levels are ωB97M-V's in SMD. Atoms are numbered by their lines in that point's own structure, and angles are in degrees.", "free_energies": "A free energy adds to each method's energy the zero-point and thermal terms of a rigid rotor and harmonic oscillator, with Grimme's free-rotor entropy for soft modes, at 1 mol/L. Each state is the lowest arrangement that was found for it, with no symmetry number or entropy of conformers, so values are for one bond. Changes of conformer and of hydrogen bonds, the moves of protons away from an intermediate's centre or within the reactants' and products' complexes, and a metal's uptake of water are all taken to be fast.", "barriers_and_rates": "The barrier is the largest rise in free energy along the path, from the separate reactants, their complex, or any intermediate that is reached before that rise's top. B3LYP-D4, with estimated thermal terms, judges which minima off the path are so reached. But where such a minimum seemed deep enough to raise the barrier, and its way in lay within about 30 kJ/mol of that top, ωB97M-V at 25 °C settles it for all methods. Every method's barrier is along the path that is lowest by ωB97M-V, which needn't be its own lowest. Rates are Eyring's, with no tunnelling or recrossing. The continuum is that of pure water at 25 °C at every temperature, which is a rough stand-in for a hot or concentrated bath, and its own entropy is counted in the energy. Bringing molecules together costs a gas's entropy here, so a barrier from the separate reactants probably grows too fast with temperature, by roughly 15 kJ/mol in 100 K, and these rates give no reliable activation energy."}, "known_errors": "These calculations missed their check against measurements, in every method. On 31 measured rates of molecules in water, ωB97M-V's barriers are 13 kJ/mol (17%) off on average, which is over a hundredfold in rate. It orders 49 of 53 clearly different pairs of molecules' rates rightly, but its differences are about as far off as the measured ones are large. Against 19 etch rates of Si, Ge and their compounds, each taken as one site's barrier, it's 27 kJ/mol (30%) off, and orders only 16 of 21 clear pairs rightly, so it doesn't predict selectivities. Its 22 activation energies are 30 kJ/mol (51%) too low on average. No molecule tested an oxidation, fluoride's attack on Si, or any bond of Si or Ge but Si–O, and nothing tested HfO₂, ZrO₂, a low-k film or any III–V compound but AlN. For Si–O bonds, ωB97M-V's barriers are 13 kJ/mol (19%) too high on average for four methylsiloxanes with H₃O⁺ and OH⁻, but 30 (30%) too low against six etch rates of silica. In our own tests, three new searches in place of the one, with an earlier and less thorough way of following them up, moved 102 barriers by 4 kJ/mol (6%) on average, 13 of them by over 10, and by at most 26. Converging and vibrating the structures again in a triple-zeta basis on every atom moved 21 smaller cases' barriers by 1.2 kJ/mol (1.4%) on average, and by at most 4. The forces leave out the grid's response. Adding it, on a finer grid, moved 34 structures' free energies by 0.3 kJ/mol on average (0.4% of a typical barrier), and by at most 3.", "separate_reactants": {"about": "The zero of every level is the cluster alone at 1 mol/L, and the etchant together with its waters at 1 mol/L, each in the continuum.", "cluster": {"centre": "Si2", "centre's_charge": 0.64, "centre's_neighbours": [{"atoms": "Si2–O1", "group": "OH, which leaves", "length_ang": 1.68, "bond_order": 0.74, "charge": -0.9, "hydrogen_bonds_accepted": 0}, {"atoms": "Si2–Ge3", "group": "GeH₃", "length_ang": 2.399, "bond_order": 0.94, "charge": 0.19, "angle_from_the_leaving_atom": 111}, {"atoms": "Si2–Ge4", "group": "GeH₃", "length_ang": 2.391, "bond_order": 0.97, "charge": 0.22, "angle_from_the_leaving_atom": 105}, {"atoms": "Si2–Ge5", "group": "GeH₃", "length_ang": 2.399, "bond_order": 0.94, "charge": 0.19, "angle_from_the_leaving_atom": 111}], "highest_filled_eV": -9.041, "lowest_empty_eV": 0.87}, "etchant_with_its_waters": {"molecules": "F⁻ + 3 H₂O", "highest_filled_eV": -11.043, "imaginary_modes_counted_as_real_per_cm": ["44i"]}}, "mechanism": "associative: the centre takes a new group, and the bond breaks afterwards", "lowest_path_found": [{"point": "the reactants' complex", "molecules": "Ge₃SiH₁₀O + F⁻ + 3 H₂O", "free_energy_at_25_C_kJ_per_mol": {"ωB97M-V": 18.3, "PBE0-D3(BJ)": 15.3, "r²SCAN-D4": 12.3, "LC-ωPBE-D3(BJ)": 20.6, "ωB97M-V in C-PCM": 19.9}, "energy_without_thermal_terms_by_ωB97M-V_kJ_per_mol": -49.7, "centre": "Si2", "centre's_charge": 0.63, "centre's_neighbours": [{"atoms": "Si2–O5", "group": "OH, which leaves", "length_ang": 1.663, "bond_order": 0.77, "charge": -0.91, "hydrogen_bonds_accepted": 1}, {"atoms": "Si2–Ge1", "group": "GeH₃", "length_ang": 2.4, "bond_order": 0.94, "charge": 0.17, "angle_from_the_leaving_atom": 112}, {"atoms": "Si2–Ge3", "group": "GeH₃", "length_ang": 2.4, "bond_order": 0.94, "charge": 0.2, "angle_from_the_leaving_atom": 112}, {"atoms": "Si2–Ge4", "group": "GeH₃", "length_ang": 2.393, "bond_order": 0.96, "charge": 0.21, "angle_from_the_leaving_atom": 107}], "imaginary_modes_counted_as_real_per_cm": ["8i"]}, {"point": "saddle 1", "what": "Between the two ends of its descents, Si2–F6 forms.", "unstable_mode_per_cm": "98i", "that_mode_mostly_changes": ["Si2–F6"], "free_energy_at_25_C_kJ_per_mol": {"ωB97M-V": 44.2, "PBE0-D3(BJ)": 54.1, "r²SCAN-D4": 43.0, "LC-ωPBE-D3(BJ)": 59.0, "ωB97M-V in C-PCM": 35.4}, "energy_without_thermal_terms_by_ωB97M-V_kJ_per_mol": -29.5, "centre": "Si2", "centre's_charge": 0.78, "centre's_neighbours": [{"atoms": "Si2–O5", "group": "OH, which leaves", "length_ang": 1.674, "bond_order": 0.75, "charge": -0.91, "hydrogen_bonds_accepted": 0}, {"atoms": "Si2–Ge1", "group": "GeH₃", "length_ang": 2.398, "bond_order": 0.92, "charge": 0.18, "angle_from_the_leaving_atom": 118}, {"atoms": "Si2–Ge3", "group": "GeH₃", "length_ang": 2.398, "bond_order": 0.92, "charge": 0.18, "angle_from_the_leaving_atom": 120}, {"atoms": "Si2–Ge4", "group": "GeH₃", "length_ang": 2.445, "bond_order": 0.85, "charge": 0.09, "angle_from_the_leaving_atom": 95}, {"atoms": "Si2–F6", "group": "F", "length_ang": 2.175, "bond_order": 0.19, "charge": -0.66, "hydrogen_bonds_accepted": 2, "angle_from_the_leaving_atom": 85}]}, {"point": "intermediate 1", "what": "an adduct", "molecules": "Ge₃SiH₁₀OF⁻ + 3 H₂O", "free_energy_at_25_C_kJ_per_mol": {"ωB97M-V": 30.0, "PBE0-D3(BJ)": 36.6, "r²SCAN-D4": 29.0, "LC-ωPBE-D3(BJ)": 45.0, "ωB97M-V in C-PCM": 18.7}, "energy_without_thermal_terms_by_ωB97M-V_kJ_per_mol": -41.8, "centre": "Si2", "centre's_charge": 0.89, "centre's_neighbours": [{"atoms": "Si2–O5", "group": "OH, which leaves", "length_ang": 1.714, "bond_order": 0.67, "charge": -0.87, "hydrogen_bonds_accepted": 1}, {"atoms": "Si2–Ge1", "group": "GeH₃", "length_ang": 2.406, "bond_order": 0.9, "charge": 0.14, "angle_from_the_leaving_atom": 122}, {"atoms": "Si2–Ge3", "group": "GeH₃", "length_ang": 2.534, "bond_order": 0.74, "charge": -0.01, "angle_from_the_leaving_atom": 87}, {"atoms": "Si2–Ge4", "group": "GeH₃", "length_ang": 2.406, "bond_order": 0.91, "charge": 0.16, "angle_from_the_leaving_atom": 122}, {"atoms": "Si2–F6", "group": "F", "length_ang": 1.808, "bond_order": 0.37, "charge": -0.65, "hydrogen_bonds_accepted": 1, "angle_from_the_leaving_atom": 88}]}, {"point": "saddle 2", "what": "Between the two ends of its descents, Si2–O5 breaks, H19 moves from O8 to O5 and H22 moves from O9 to O8.", "unstable_mode_per_cm": "899i", "that_mode_mostly_changes": ["O8–H22", "O9–H22"], "free_energy_at_25_C_kJ_per_mol": {"ωB97M-V": 85.8, "PBE0-D3(BJ)": 88.2, "r²SCAN-D4": 78.5, "LC-ωPBE-D3(BJ)": 93.7, "ωB97M-V in C-PCM": 81.1}, "energy_without_thermal_terms_by_ωB97M-V_kJ_per_mol": 23.7, "centre": "Si2", "centre's_charge": 0.66, "centre's_neighbours": [{"atoms": "Si2–O5", "group": "OH₂, which leaves", "length_ang": 2.546, "bond_order": 0.14, "charge": -0.81, "hydrogen_bonds_accepted": 0}, {"atoms": "Si2–Ge1", "group": "GeH₃", "length_ang": 2.393, "bond_order": 0.96, "charge": 0.22, "angle_from_the_leaving_atom": 81}, {"atoms": "Si2–Ge3", "group": "GeH₃", "length_ang": 2.392, "bond_order": 0.96, "charge": 0.23, "angle_from_the_leaving_atom": 78}, {"atoms": "Si2–Ge4", "group": "GeH₃", "length_ang": 2.391, "bond_order": 0.96, "charge": 0.23, "angle_from_the_leaving_atom": 77}, {"atoms": "Si2–F6", "group": "F", "length_ang": 1.688, "bond_order": 0.52, "charge": -0.63, "hydrogen_bonds_accepted": 0, "angle_from_the_leaving_atom": 178}], "other_changing_bonds": [{"atoms": "O8–H19", "length_ang": 1.641, "bond_order": 0.16}, {"atoms": "O8–H22", "length_ang": 1.224, "bond_order": 0.43}, {"atoms": "O9–H22", "length_ang": 1.207, "bond_order": 0.44}]}, {"point": "the products' complex", "molecules": "Ge₃SiH₉F + OH⁻ + 3 H₂O", "free_energy_at_25_C_kJ_per_mol": {"ωB97M-V": 79.2, "PBE0-D3(BJ)": 83.7, "r²SCAN-D4": 77.0, "LC-ωPBE-D3(BJ)": 86.4, "ωB97M-V in C-PCM": 80.7}, "energy_without_thermal_terms_by_ωB97M-V_kJ_per_mol": 13.3, "centre": "Si2", "centre's_charge": 0.66, "centre's_neighbours": [{"atoms": "Si2–O5", "group": "OH₂, which leaves", "length_ang": 2.568, "bond_order": 0.13, "charge": -0.81, "hydrogen_bonds_accepted": 0}, {"atoms": "Si2–Ge1", "group": "GeH₃", "length_ang": 2.394, "bond_order": 0.96, "charge": 0.22}, {"atoms": "Si2–Ge3", "group": "GeH₃", "length_ang": 2.393, "bond_order": 0.96, "charge": 0.22}, {"atoms": "Si2–Ge4", "group": "GeH₃", "length_ang": 2.392, "bond_order": 0.96, "charge": 0.23}, {"atoms": "Si2–F6", "group": "F", "length_ang": 1.686, "bond_order": 0.53, "charge": -0.63, "hydrogen_bonds_accepted": 0}]}], "barrier": {"at_25_C_kJ_per_mol": {"ωB97M-V": 85.8, "PBE0-D3(BJ)": 88.2, "r²SCAN-D4": 78.5, "LC-ωPBE-D3(BJ)": 93.7, "ωB97M-V in C-PCM": 81.1}, "range_over_the_methods_kJ_per_mol": 15.2, "that_range_as_percent_of_ωB97M-V's_barrier": 18, "by_ωB97M-V_it_runs": "from the separate reactants to saddle 2", "its_parts_by_ωB97M-V_kJ_per_mol": {"energy_in_a_vacuum": -55.5, "the_continuum": 79.1, "zero_point_energy": 0.0, "thermal_enthalpy": -4.2, "minus_T_times_entropy": 66.3}, "the_same_rise_by_the_structures'_B3LYP-D4_kJ_per_mol": 93.7}, "rates": [{"celsius": 25, "barrier_by_ωB97M-V_kJ_per_mol": 85.8, "log10_of_the_rate_per_second_with_1_mol_per_L_of_etchant": {"ωB97M-V": -2.2, "PBE0-D3(BJ)": -2.7, "r²SCAN-D4": -1.0, "LC-ωPBE-D3(BJ)": -3.6, "ωB97M-V in C-PCM": -1.4}, "log10_of_the_dilute_rate_constant_from_the_separate_reactants_by_ωB97M-V_L_per_mol_s": -2.2}, {"celsius": 80, "barrier_by_ωB97M-V_kJ_per_mol": 97.7, "log10_of_the_rate_per_second_with_1_mol_per_L_of_etchant": {"ωB97M-V": -1.6, "PBE0-D3(BJ)": -1.9, "r²SCAN-D4": -0.5, "LC-ωPBE-D3(BJ)": -2.7, "ωB97M-V in C-PCM": -0.9}}], "net_reaction": {"about": "That bond's reaction with the neutral reagent, between separate molecules in the continuum with no explicit water, each at 1 mol/L but for water, which is pure. Against eight measured equilibria, ωB97M-V's net reactions are 28 kJ/mol (109%) too favourable for the four in which HF replaces a borate's OH, and 6 (47%) off on average for the rest. Against the NBS tables (Wagman et al., J. Phys. Chem. Ref. Data 11, Suppl. 2, 1982), ωB97M-V in SMD hydrates a lone HF 14 kJ/mol (43%) too weakly, and a water 4 kJ/mol (16%) too strongly, which by itself makes the side with HF too high.", "smiles": "F + O[Si]([GeH3])([GeH3])[GeH3] >> F[Si]([GeH3])([GeH3])[GeH3] + O", "free_energy_at_25_C_kJ_per_mol": {"ωB97M-V": -31.9, "PBE0-D3(BJ)": -29.2, "r²SCAN-D4": -32.4, "LC-ωPBE-D3(BJ)": -30.2, "CCSD(T)": -30.8, "ωB97M-V in C-PCM": -26.6}, "energy_without_thermal_terms_by_ωB97M-V_kJ_per_mol": -41.0}, "starts_in_the_search": 9236, "series": ["Si–OH, with H or GeH₃ on the centre, in which what changes is the number of GeH₃ groups on the centre", "Si(GeH₃)₃–OH with each etchant"], "structures_ang": {"the separate cluster": ["O -1.601 1.310 -0.637", "Si -0.357 0.302 -0.127", "Ge -1.096 -1.977 -0.010", "Ge 0.245 1.088 2.049", "Ge 1.526 0.444 -1.608", "H -1.980 1.153 -1.516", "H -2.286 -2.132 0.962", "H -1.546 -2.491 -1.396", "H 0.051 -2.884 0.485", "H -0.954 1.015 3.019", "H 0.738 2.549 1.998", "H 1.381 0.213 2.617", "H 2.654 -0.492 -1.122", "H 1.140 0.020 -3.042", "H 2.087 1.881 -1.673"], "the reactants' complex": ["Ge 1.973 -0.190 0.059", "Si -0.268 -1.044 -0.042", "Ge -0.878 -1.883 2.123", "Ge -0.334 -2.857 -1.601", "O -1.336 0.104 -0.596", "F -1.176 2.377 0.437", "O 0.667 3.211 -1.199", "O -0.353 1.293 -3.004", "O -0.281 2.124 2.878", "H 2.503 0.187 -1.342", "H 2.078 1.063 0.955", "H 2.917 -1.265 0.644", "H -0.001 -3.104 2.481", "H -2.356 -2.336 2.155", "H -0.691 -0.841 3.249", "H 0.060 -2.388 -3.019", "H -1.744 -3.482 -1.683", "H 0.652 -3.965 -1.173", "H -1.308 1.022 -0.153", "H -0.013 2.925 -0.527", "H 1.511 2.889 -0.848", "H 0.082 2.009 -2.488", "H -0.791 0.770 -2.302", "H -0.623 2.212 1.948", "H -0.291 1.170 3.049"], "saddle 1": ["Ge 1.055 2.102 -0.858", "Si -0.407 0.201 -0.874", "Ge 0.326 -1.659 -2.198", "Ge -2.201 1.058 -2.297", "O -1.396 -0.054 0.452", "F 1.171 -0.591 0.397", "O -0.661 -0.659 3.125", "O 0.608 -2.836 1.723", "O 1.717 0.613 2.644", "H 2.518 1.751 -1.222", "H 0.613 3.217 -1.841", "H 1.092 2.753 0.548", "H 1.844 -1.612 -2.501", "H 0.055 -3.002 -1.479", "H -0.390 -1.746 -3.572", "H -3.368 0.059 -2.562", "H -2.906 2.343 -1.768", "H -1.695 1.448 -3.717", "H -1.002 -0.323 1.310", "H -1.275 -0.241 3.746", "H 0.163 -0.112 3.148", "H 0.862 -2.070 1.154", "H 0.067 -2.404 2.408", "H 1.629 1.565 2.485", "H 1.581 0.199 1.749"], "intermediate 1": ["Ge 1.036 1.527 0.841", "Si -0.665 -0.174 0.800", "Ge 1.013 -1.972 1.414", "Ge -1.907 -0.523 2.830", "O -0.990 -1.082 -0.617", "F -1.904 1.017 0.239", "O 1.030 1.417 -3.046", "O -1.508 2.261 -2.203", "O 1.139 -1.231 -2.341", "H 1.627 1.630 2.272", "H 0.592 2.960 0.445", "H 2.233 1.168 -0.074", "H 1.830 -1.713 2.723", "H 0.417 -3.399 1.660", "H 2.140 -2.255 0.363", "H -2.916 0.593 3.210", "H -2.729 -1.837 2.751", "H -0.958 -0.695 4.042", "H -1.693 -0.695 -1.162", "H 1.124 0.457 -2.821", "H 1.082 1.453 -4.013", "H -0.616 1.953 -2.483", "H -1.652 1.848 -1.328", "H 0.372 -1.252 -1.718", "H 1.901 -1.455 -1.784"], "saddle 2": ["Ge -1.047 -0.079 1.911", "Si -1.943 0.096 -0.300", "Ge -1.742 -1.842 -1.687", "Ge -1.646 2.197 -1.404", "O 0.540 0.097 -0.861", "F -3.602 0.111 0.016", "O 2.169 1.853 0.593", "O 2.042 -1.917 -0.038", "O 3.136 -0.415 1.526", "H -0.212 1.162 2.286", "H -0.149 -1.322 2.068", "H -2.194 -0.195 2.945", "H -3.125 -2.502 -1.900", "H -0.812 -2.899 -1.056", "H -1.175 -1.484 -3.077", "H -1.219 2.001 -2.875", "H -2.962 3.010 -1.403", "H -0.566 3.054 -0.711", "H 1.051 -0.726 -0.579", "H 1.607 2.209 1.297", "H 1.031 0.823 -0.414", "H 2.617 -1.196 0.767", "H 1.519 -2.547 0.479", "H 2.587 1.024 0.991", "H 4.094 -0.513 1.427"], "the products' complex": ["Ge -1.685 1.757 0.412", "Si -0.991 0.518 -1.516", "Ge -0.949 -1.864 -1.299", "Ge 0.787 1.499 -2.779", "O 1.041 0.224 0.026", "F -2.317 0.735 -2.536", "O 0.825 1.426 3.483", "O 1.728 -3.052 1.419", "O 0.505 -0.881 2.266", "H -2.921 2.620 0.062", "H -2.082 0.827 1.577", "H -0.578 2.705 0.917", "H -1.407 -2.306 0.107", "H 0.466 -2.434 -1.535", "H -1.900 -2.521 -2.328", "H 1.961 0.513 -2.953", "H 1.333 2.763 -2.081", "H 0.303 1.911 -4.189", "H 1.243 -2.228 1.753", "H 0.459 2.073 2.862", "H 0.685 0.533 3.024", "H 1.440 -3.143 0.499", "H 0.808 -0.231 0.927", "H -0.442 -1.079 2.271", "H 1.687 -0.364 -0.390"]}, "run_times": ["search by a learned potential (OrbMol-v2) plus a model of solvation (25 atoms): 356 s on 32 vCPUs (AMD EPYC).", "convergence of saddles, with the descents to their ends, by B3LYP-D4 in C-PCM water, in PySCF, 2 runs (25 atoms): 809 to 880 s each on 8 vCPUs (AMD EPYC).", "relaxation of the lowest candidates by B3LYP-D4 in C-PCM water, in PySCF, 5 runs (14 to 25 atoms): 36 to 577 s each on 8 vCPUs (AMD EPYC).", "vibrations by B3LYP-D4 in C-PCM water, in PySCF, 7 runs (14 to 25 atoms): 183 to 1,140 s each on 16 vCPUs (AMD EPYC, Intel Xeon).", "search by a learned potential (OrbMol-v2) plus a model of solvation, 3 runs (10 to 15 atoms): 23 to 170 s each on 16 vCPUs (AMD EPYC, Intel Xeon).", "relaxation of the lowest candidates by B3LYP-D4 in C-PCM water, in PySCF, 3 runs (2 to 10 atoms): 12 to 149 s each on 4 vCPUs (AMD EPYC, Intel Xeon).", "vibrations by B3LYP-D4 in C-PCM water, in PySCF, 3 runs (2 to 10 atoms): 7 to 75 s each on 4 vCPUs (AMD EPYC, Intel Xeon).", "search by a learned potential (OrbMol-v2) plus a model of solvation, 2 runs (2 to 3 atoms): 10 to 11 s each on 4 vCPUs (AMD EPYC).", "def2-TZVPD single points in PySCF, in four functionals in SMD water, and in ωB97M-V also in C-PCM and a vacuum, 10 runs (2 to 25 atoms): 11 to 1,005 s each on 4 vCPUs (AMD EPYC, Intel Xeon)."]}